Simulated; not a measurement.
{"formula": "VRu4Si3", "space_group": "P4/mmm", "property": "Bader charges", "method": {"name": "r²SCAN, with Bader's analysis of the density", "program": "our DFT code", "known_error": "In our tests on over 100 crystals, our DFT code's and VASP's mean charges of an element differed by 0.01 e in the median, and by about 0.3 e at most, in perchlorates, where our DFT code's match a calculation with all the electrons."}, "notes": ["Sites are numbered by element in the order of the structure's list, and are given only where an element's atoms differ by 0.05 e or more.", "A Bader charge is not an oxidation state: in a salt it's usually smaller, and in an alloy it also counts how the atoms share the space.", "Our own script averages the atoms' charges, and gives any maximum of the density on a bond between two like atoms of a non-metal or metalloid to those atoms.", "Electrons between the atoms, as in an electride, count as an atom's unless the density has a maximum there.", "The remaining notes are on the crystal's structure and ground state.", "r²SCAN can give a metal moments that are too large, or that the real one lacks, and can choose the wrong order."], "values": {"mean_charges_e": {"V": 1.18, "Ru": -0.82, "Si": 0.7}, "charges_of_unlike_sites_e": {"Si1": 0.77, "Si2": 0.45, "Si3": 0.87}, "mean_basin_volumes_Å3": {"V": 8.7, "Ru": 15.5, "Si": 10.0}}, "structure": {"cell": {"a": 4.142, "c": 5.863}, "sites": [["V", "1a", 0, 0, 0], ["Ru", "4i", 0, 0.5, 0.2579], ["Si", "1b", 0, 0, 0.5], ["Si", "1c", 0.5, 0.5, 0], ["Si", "1d", 0.5, 0.5, 0.5]], "relaxed_in": "r²SCAN", "starting_structure": "a calculated one from the Alexandria database"}, "ground_state": {"method": "r²SCAN", "program": "our DFT code", "energy_above_hull_meV_per_atom": 11, "magnetic_order": "antiferromagnetic"}, "run_times": {"this_property": ["Our DFT code, r²SCAN single point with Bader charges (16 atoms, 432 k-points, spin-polarised): 35 s on 16 vCPUs (AMD EPYC)."]}}